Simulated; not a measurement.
{"series": "Sc(Me-amd)3* → Sc(CH3NC(CH3)NCH2)(Me-amd)2* + H* (Me-amd is N,N'-dimethylacetamidinate, C4H9N2), on the clean faces of conductors", "what_changes": "the face", "about": "These values are gathered from the members' own records, and the series may have further members that aren't given here. A pair of members is compared in the methods that have both. The methods disagree on it if two put it in opposite orders, each by more than any stated margin, and it's otherwise too close to tell if one is within that margin. Signs are counted likewise. A percentage is null where the mean size is within the margin. Agreement between methods doesn't show that they're right.", "quantities": [{"quantity": "the reaction's energy, in eV", "methods_and_checks": ["Plane-wave PAW DFT. rev-vdW-DF2 made the structures and vibrations, from starts that learned potentials proposed, and r²SCAN+rVV10, optB88-vdW and RPBE are single points on those structures. optB88-vdW is close kin to rev-vdW-DF2, so their agreement shows little, and RPBE has no dispersion, so it binds large fragments too weakly. A star marks what is adsorbed. Each fragment is alone in its cell on a clean face, where a film that grows is crowded and rough. Energies are electronic, with no zero-point energy unless they say so. Against 9 binding energies of H, O and small molecules on Ru, Rh and Ir, derived from measurements, the mean absolute error was 0.33 eV (29% of the mean size) in rev-vdW-DF2, 0.49 (43%) in r²SCAN+rVV10, 0.33 (29%) in optB88-vdW and 0.29 (25%) in RPBE. In rev-vdW-DF2, all of them were too strong. RPBE's error is mostly that of NH₃ and two alkanes, which it binds too weakly or not at all. In rev-vdW-DF2, 7 differences between them of over 0.2 eV (0.61 on average) were 25% off, and 100% had the right sign. So rev-vdW-DF2 missed our pass mark (0.2 eV and 25%, with differences under 50% off and 85% right in sign). Trends between faces are barely tested. No measured case had a halogen, a precursor or a large ligand, or was on Mo or a compound. In all 26 whole reactions that were checked against tabulated enthalpies (of metal halides, carbonyls and RuO₄), all four methods put the way from the gaseous precursor to the film too far uphill, by a mean 1.6 to 1.9 eV a molecule (47% to 57% of the mean size). Their spread doesn't show this error, and how it's shared among the steps is unknown."], "members": [{"member": "Al₃Sc(111)", "rev-vdW-DF2": -0.12, "r²SCAN+rVV10": -0.19, "optB88-vdW": -0.1, "RPBE": 0.09}, {"member": "ScSi(010)", "rev-vdW-DF2": 0.03, "r²SCAN+rVV10": 0.01, "optB88-vdW": -0.02, "RPBE": 0.03}], "agreement": {"margin": 0.05, "all methods but RPBE": {"on_each_member's_sign": {"agree": 1, "disagree": 0, "too_close_to_tell": 1}, "on_each_pair's_order": {"agree": 1, "disagree": 0}}, "all methods": {"on_each_member's_sign": {"agree": 0, "disagree": 1, "too_close_to_tell": 1}, "on_each_pair's_order": {"agree": 0, "disagree": 1}}, "r²SCAN+rVV10 against rev-vdW-DF2": {"on_each_member's_sign": {"agree": 1, "disagree": 0, "too_close_to_tell": 1}, "on_each_pair's_order": {"agree": 1, "disagree": 0}, "mean_difference": -0.045, "mean_absolute_difference_as_percent_of_the_mean_size": 60.0, "mean_absolute_difference_in_changes_between_members_as_percent_of_their_mean_size": 33.3}, "optB88-vdW against rev-vdW-DF2": {"on_each_member's_sign": {"agree": 1, "disagree": 0, "too_close_to_tell": 1}, "on_each_pair's_order": {"agree": 1, "disagree": 0}, "mean_difference": -0.015, "mean_absolute_difference_as_percent_of_the_mean_size": 46.7, "mean_absolute_difference_in_changes_between_members_as_percent_of_their_mean_size": 46.7}, "RPBE against rev-vdW-DF2": {"on_each_member's_sign": {"agree": 0, "disagree": 1, "too_close_to_tell": 1}, "on_each_pair's_order": {"agree": 0, "disagree": 1}, "mean_difference": 0.105, "mean_absolute_difference_as_percent_of_the_mean_size": 140.0, "mean_absolute_difference_in_changes_between_members_as_percent_of_their_mean_size": 140.0}}}, {"quantity": "the barrier, as the rise from the reactants to the highest of them, the top and the products, in eV", "methods_and_checks": ["Plane-wave PAW DFT. rev-vdW-DF2 made the structures and vibrations, from starts that learned potentials proposed, and r²SCAN+rVV10, optB88-vdW and RPBE are single points on those structures. optB88-vdW is close kin to rev-vdW-DF2, so their agreement shows little, and RPBE has no dispersion, so it binds large fragments too weakly. A star marks what is adsorbed. Each fragment is alone in its cell on a clean face, where a film that grows is crowded and rough. Energies are electronic, with no zero-point energy unless they say so. Against 15 barriers of small molecules on Ru, Rh, Ir and NiAl, derived from measurements (three are those of functionals that match molecular beams, one of them RPBE), the mean absolute error was 0.41 eV (46% of the mean size) in rev-vdW-DF2, 0.50 (55%) in r²SCAN+rVV10, 0.35 (39%) in optB88-vdW and 0.16 (18%) in RPBE. On average rev-vdW-DF2 put the 7 from the gas 0.56 eV (77%) too low, the 5 splittings on the surface 0.29 eV (31%) too low and the 3 recombinations 0.28 eV (22%) too high. In rev-vdW-DF2, 29 differences between them of over 0.2 eV (0.87 on average) were 58% off, and 86% had the right sign. So rev-vdW-DF2 missed our pass mark (0.2 eV and 25%, with differences under 50% off and 85% right in sign). RPBE met it. Trends between faces are barely tested. No measured case had a halogen, a precursor or a large ligand, or was on Mo or a silicide. In all 26 whole reactions that were checked against tabulated enthalpies (of metal halides, carbonyls and RuO₄), all four methods put the way from the gaseous precursor to the film too far uphill, by a mean 1.6 to 1.9 eV a molecule (47% to 57% of the mean size). Their spread doesn't show this error, and how it's shared among the steps is unknown."], "members": [{"member": "Al₃Sc(111)", "rev-vdW-DF2": 0.92, "r²SCAN+rVV10": 1.01, "optB88-vdW": 0.97, "RPBE": 1.17}, {"member": "ScSi(010)", "rev-vdW-DF2": 1.11, "r²SCAN+rVV10": 1.21, "optB88-vdW": 1.13, "RPBE": 1.17}], "agreement": {"margin": 0.05, "all methods but RPBE": {"on_each_member's_sign": {"agree": 2, "disagree": 0}, "on_each_pair's_order": {"agree": 1, "disagree": 0}}, "all methods": {"on_each_member's_sign": {"agree": 2, "disagree": 0}, "on_each_pair's_order": {"agree": 0, "disagree": 0, "too_close_to_tell": 1}}, "r²SCAN+rVV10 against rev-vdW-DF2": {"on_each_member's_sign": {"agree": 2, "disagree": 0}, "on_each_pair's_order": {"agree": 1, "disagree": 0}, "mean_difference": 0.095, "mean_absolute_difference_as_percent_of_the_mean_size": 9.4, "mean_absolute_difference_in_changes_between_members_as_percent_of_their_mean_size": 5.3}, "optB88-vdW against rev-vdW-DF2": {"on_each_member's_sign": {"agree": 2, "disagree": 0}, "on_each_pair's_order": {"agree": 1, "disagree": 0}, "mean_difference": 0.035, "mean_absolute_difference_as_percent_of_the_mean_size": 3.4, "mean_absolute_difference_in_changes_between_members_as_percent_of_their_mean_size": 15.8}, "RPBE against rev-vdW-DF2": {"on_each_member's_sign": {"agree": 2, "disagree": 0}, "on_each_pair's_order": {"agree": 0, "disagree": 0, "too_close_to_tell": 1}, "mean_difference": 0.155, "mean_absolute_difference_as_percent_of_the_mean_size": 15.3, "mean_absolute_difference_in_changes_between_members_as_percent_of_their_mean_size": 100.0}}}]}